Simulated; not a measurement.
{"formula": "ScNb2Pt9", "space_group": "P4/mmm", "property": "Bader charges", "method": {"name": "r²SCAN, with Bader's analysis of the density", "program": "our DFT code", "known_error": "In our tests on over 100 crystals, our DFT code's and VASP's mean charges of an element differed by 0.01 e in the median, and by about 0.3 e at most, in perchlorates, where our DFT code's match a calculation with all the electrons."}, "notes": ["Sites are numbered by element in the order of the structure's list, and are given only where an element's atoms differ by 0.05 e or more.", "A Bader charge is not an oxidation state: in a salt it's usually smaller, and in an alloy it also counts how the atoms share the space.", "Our own script averages the atoms' charges, and gives any maximum of the density on a bond between two like atoms of a non-metal or metalloid to those atoms.", "Electrons between the atoms, as in an electride, count as an atom's unless the density has a maximum there.", "The values leave out spin–orbit coupling."], "structure": {"cell": {"a": 3.966, "c": 11.996}, "sites": [["Sc", "1a", 0, 0, 0], ["Nb", "2g", 0, 0, 0.3301], ["Pt", "1c", 0.5, 0.5, 0], ["Pt", "2e", 0, 0.5, 0.5], ["Pt", "2h", 0.5, 0.5, 0.3359], ["Pt", "4i", 0, 0.5, 0.1708]], "relaxed_in": "r²SCAN", "starting_structure": "a calculated one from the Alexandria database"}, "values": {"mean_charges_e": {"Sc": 1.73, "Nb": 1.69, "Pt": -0.57}, "charges_of_unlike_sites_e": {"Pt1": -0.63, "Pt2": -0.54, "Pt3": -0.55, "Pt4": -0.58}, "mean_basin_volumes_Å3": {"Sc": 9.2, "Nb": 11.7, "Pt": 17.3}}, "ground_state": {"method": "r²SCAN", "program": "our DFT code", "energy_above_hull_meV_per_atom": 56, "magnetic_order": "none"}, "run_times": {"this_property": ["Our DFT code, r²SCAN single point with Bader charges (12 atoms, 600 k-points): 58 s on 4 vCPUs (Intel Xeon)."]}}